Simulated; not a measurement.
{"step": "AlH3Cl* + RuCl3* → RuHCl3* + AlH2Cl*", "face": "Ru(0001)", "about": "Part of a network of reactions for the thermal atomic layer deposition of Ru on itself. The slab was cut from the crystal at rev-vdW-DF2's lattice (a = 2.711, c = 4.276 Å), and is 6.4 Å thick, with its lowest 50% of atoms held. In rev-vdW-DF2's tests of this slab with Cl, CO and an adatom, a finer k-mesh than the energies' moved an energy of adsorption by up to 0.01 eV (0.5%), a wider cell (where the site was the same) by 0.01 eV (0.6%), and more held layers by 0.07 eV (3.3%), where the percentages are of those energies' mean size.", "method": "Plane-wave PAW DFT in our DFT code. rev-vdW-DF2 made the structures and vibrations, from starts that learned potentials proposed, and r²SCAN+rVV10, optB88-vdW and RPBE are single points on those structures. optB88-vdW is close kin to rev-vdW-DF2, so their agreement shows little, and RPBE has no dispersion, so it binds large fragments too weakly. A star marks what is adsorbed. Each fragment is alone in its cell on a clean face, where a film that grows is crowded and rough. Energies are electronic, with no zero-point energy unless they say so. The slab is Ru64, with its lowest 32 atoms held, in a cell of 1.02 nm² by 25 Å, with a dipole correction. Its k-mesh is 2×2 shifted for structures and 3×3 shifted for energies, which are extrapolated from a Gaussian smearing of 0.2 eV. Each energy had a search for lower electronic states. rev-vdW-DF2's also tested for a magnet, and the other methods have spin only where it found one. Wavenumbers are with the slab held still, so by the reduced mass the stretch of a bond to one of its atoms is too low, by up to about half where that atom is much the lighter. Reactants and products are each at their lowest found, and apart, from runs that aren't among those timed here. Atoms count as bonded within 1.22 times the sum of their covalent radii plus 0.1 Å, and hollows of different stacking aren't told apart.", "search": "The learned potential PET-MAD began 36 scans and 80 guesses with the bonds half made, and refined the lowest. Another learned potential climbed from 32 copies of the lowest tops. DFT tried 2 of the lowest paths, and a lower one may exist. Moves between sites and conformers are taken to be faster than the step. One calculator jumped between all these structures, which is the likely cause of any warning on its trajectory's energy.", "known_errors": ["Against 15 barriers of small molecules on Ru, Rh, Ir and NiAl, derived from measurements (three are those of functionals that match molecular beams, one of them RPBE), the mean absolute error was 0.41 eV (46% of the mean size) in rev-vdW-DF2, 0.50 (55%) in r²SCAN+rVV10, 0.35 (39%) in optB88-vdW and 0.16 (18%) in RPBE. On average rev-vdW-DF2 put the 7 from the gas 0.56 eV (77%) too low, the 5 splittings on the surface 0.29 eV (31%) too low and the 3 recombinations 0.28 eV (22%) too high. In rev-vdW-DF2, 29 differences between them of over 0.2 eV (0.87 on average) were 58% off, and 86% had the right sign. So rev-vdW-DF2 missed our pass mark (0.2 eV and 25%, with differences under 50% off and 85% right in sign). RPBE met it. Trends between faces are barely tested. No measured case had a halogen, a precursor or a large ligand, or was on Mo or a silicide.", "In all 26 whole reactions that were checked against tabulated enthalpies (of metal halides, carbonyls and RuO₄), all four methods put the way from the gaseous precursor to the film too far uphill, by a mean 1.6 to 1.9 eV a molecule (47% to 57% of the mean size). Their spread doesn't show this error, and how it's shared among the steps is unknown.", "A random 162 steps were searched again on PET-MAD alone, about three times as hard and from another seed. In rev-vdW-DF2 its top was over 0.1 eV lower (about 14% of a typical barrier) in 24, and that much higher in 11. Only 10 of the lower ones were converged saddles that lead to the products, and those were at most 0.5 eV lower.", "As a test of the program alone, VASP made r²SCAN+rVV10 single points on the same structures for 1099 steps of smaller fragments without spin. Its barriers differed from our DFT code's by a mean 0.004 eV (0.6% of their mean size), and by at most 0.03."], "outcome": "On the lowest proposed path DFT couldn't converge this step's saddle, so the barrier is only an estimate, which may be too high or too low. The top is no stationary point: DFT relaxed it with its reacting coordinates held where PET-MAD's path was highest, and with springs on any other bond within the adsorbate that was about to part. Its distances from the slab were held too, as a first relaxation slid away from that point or was otherwise unsound. ", "reaction_energy_eV": {"rev-vdW-DF2": -0.19, "r²SCAN+rVV10": -0.29, "optB88-vdW": -0.19, "RPBE": -0.14, "range": "0.15 eV, 74% of their mean size (0.10 eV without RPBE)", "signs": "agree"}, "in_rev-vdW-DF2": {"apart": {"AlH3Cl*": "Al to 3 Ru; H to 1 Ru (×3)", "RuCl3*": "Ru to 3 Ru; Cl to 1 Ru (×2); Cl to 2 Ru", "AlH2Cl*": "Al to 3 Ru; H to 1 Ru (×2)", "RuHCl3*": "Ru to 3 Ru; Cl to 2 Ru (×2); Cl to 1 Ru; H to 1 Ru"}, "at_the_top": {"bonds_to_the_slab_Å": {"Al1–Ru(s)": [2.41, 2.44, 2.85], "H3–Ru(s)": [1.68], "H5–Ru(s)": [1.68], "Ru6–Ru(s)": [2.56, 2.59, 2.69], "Cl7–Ru(s)": [2.56, 2.61, 2.82], "Cl8–Ru(s)": [2.5, 2.74], "Cl9–Ru(s)": [2.39]}, "own_bonds_Å": {"Al1–Cl2": 2.1, "Al1–H3": 1.89, "Al1–H5": 1.89, "H4–Ru6": 1.73, "Ru6–Cl7": 2.42, "Ru6–Cl8": 2.4, "Ru6–Cl9": 2.46}, "bader_charge_e": -0.55, "bader_charges_e": {"Al1": 2.04, "Cl2": -0.8, "H3": -0.36, "H4": -0.22, "H5": -0.37, "Ru6": 0.47, "Cl7": -0.43, "Cl8": -0.43, "Cl9": -0.45}, "work_function_eV": {"clean": 5.3, "with_it": 5.28}, "d_band_centre_of_the_bonded_atoms_when_clean_eV": -1.46, "largest_move_of_a_slab_atom_Å": 0.12, "wavenumbers_cm-1": "48i 16 50 60 61 73 120 142 156 160 170 205 208 225 232 251 257 289 367 388 571 574 762 802 1225 1731 1735", "structure_Å": "Al1 0.00 0.00 1.98; Cl2 -0.09 -0.02 4.07; H3 1.33 -1.31 1.67; H4 -3.06 -0.61 1.72; H5 -0.51 1.79 1.66; Ru6 -4.37 0.47 2.09; Cl7 -3.39 2.68 2.13; Cl8 -5.67 -1.55 2.15; Cl9 -6.50 1.66 2.37; Ru(s) -1.87 -1.05 0.11; Ru(s) -0.47 1.39 0.03; Ru(s) 0.94 -1.09 0.05; Ru(s) -5.92 1.33 0.08; Ru(s) -4.54 -1.03 -0.01; Ru(s) -3.21 1.32 -0.03; Ru(s) -4.52 3.70 0.01; Ru(s) -1.83 3.66 0.00; Ru(s) -7.26 -1.06 -0.02"}}, "run_times": ["a search for a fragment's poses with the learned potential PET-MAD (69 atoms): 121 s on 16 vCPUs (AMD EPYC).", "a search for a step's saddles with the learned potential PET-MAD (73 atoms): 3,002 s on 16 vCPUs (AMD EPYC).", "rev-vdW-DF2 search for a saddle and its ends in our DFT code, with the learned potential PET-MAD choosing the steps, 2 runs (73 atoms): 549 to 2,573 s each on 16 vCPUs (Intel Xeon).", "rev-vdW-DF2 relaxation of a slab in our DFT code (64 atoms): 29 s on 16 vCPUs (AMD EPYC).", "rev-vdW-DF2 single point on a slab in our DFT code, with a search for lower electronic states, 3 runs (64 to 73 atoms): 18 to 389 s each on 16 vCPUs (AMD EPYC).", "r²SCAN+rVV10 single point on a slab in our DFT code, with a search for lower electronic states, 2 runs (64 to 73 atoms): 115 to 245 s each on 16 vCPUs (AMD EPYC, Intel Xeon).", "optB88-vdW single point on a slab in our DFT code, with a search for lower electronic states, 2 runs (64 to 73 atoms): 35 to 79 s each on 16 vCPUs (AMD EPYC).", "RPBE single point on a slab in our DFT code, with a search for lower electronic states, 2 runs (64 to 73 atoms): 31 to 39 s each on 16 vCPUs (AMD EPYC).", "searches for saddles and their ends with a learned potential, and not DFT (73 atoms): 26 s on one shared H100.", "rev-vdW-DF2 relaxation of a held top in our DFT code, with the learned potential PET-MAD choosing the steps (73 atoms): 254 s on 16 vCPUs (Intel Xeon).", "rev-vdW-DF2 force constants of an adsorbate by finite differences in our DFT code, 2 runs (73 atoms): 464 to 537 s each on 16 vCPUs (AMD EPYC, Intel Xeon)."]}